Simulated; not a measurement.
{"formula": "SrNi3", "space_group": "R-3m", "property": "magnetic ordering temperature, exchange couplings and magnons", "method": {"name": "r²SCAN linear response, with a classical Monte Carlo", "program": "The DFT code and UppASD 6.0.2"}, "notes": ["The spins are turned slightly, with all the electrons free to relax, and the energy is mapped on E = −Σ J e·e over pairs of unit vectors, so a positive J favours parallel spins.", "The model leaves out anisotropy, which can hold a collinear order against a small gain.", "The Curie–Weiss temperature is much rougher than an ordering temperature, and can have the wrong sign where couplings compete.", "A coupling's neighbours are the number of such pairs that an atom of its first site has, on average.", "An element's sites are numbered as they come in the structure."], "caution": "Some of these results are doubtful; see the notes after them.", "structure": {"cell": {"a": 4.038, "c": 15.322}, "sites": [["Sr", "3a", 0, 0, 0], ["Ni", "3b", 0, 0, 0.5], ["Ni", "6c", 0, 0, 0.1847]], "relaxed_in": "r²SCAN", "starting_structure": "a calculated one from the Alexandria database"}, "values": {"curie_temperature_K": null, "mean_field_temperature_K": 146, "curie_weiss_temperature_K": 143, "model_keeps_the_order": false, "magnon_bandwidth_meV": null, "mean_spins_with_what_they_induce_μB": {"Ni1": 0.34, "Ni2": 0.24}, "chief_couplings": [{"pair": "Ni1–Ni2", "distance_Å": 2.35, "neighbours": 6, "J_meV": 6.6}, {"pair": "Ni1–Ni2", "distance_Å": 6.17, "neighbours": 12, "J_meV": -0.21}, {"pair": "Ni1–Ni2", "distance_Å": 6.3, "neighbours": 12, "J_meV": -0.02}, {"pair": "Ni2–Ni2", "distance_Å": 2.4, "neighbours": 3, "J_meV": 3.44}, {"pair": "Ni2–Ni2", "distance_Å": 4.04, "neighbours": 6, "J_meV": 1.07}, {"pair": "Ni2–Ni2", "distance_Å": 4.7, "neighbours": 3, "J_meV": -0.97}, {"pair": "Ni1–Ni1", "distance_Å": 4.04, "neighbours": 6, "J_meV": 1.17}, {"pair": "Ni1–Ni1", "distance_Å": 6.99, "neighbours": 6, "J_meV": 1.06}]}, "ground_state": {"method": "r²SCAN", "program": "dft", "energy_above_hull_meV_per_atom": 27, "magnetic_order": "ferromagnetic", "kind_of_order_is_decided_in_this_method": false}, "notes_on_the_results": {"notes": ["In this calculation it is a metal.", "All of one atom's couplings add up to: Ni1 +50.5, Ni2 +26.3 meV. The model fades them out between 12 and 24 Å, and each sum is of the faded ones, though the chief couplings are given whole.", "Cooled in UppASD, the model ends in a spiral or canted state, 0.15 meV per spin below this order. That gain is 0.9% of the cooled state's energy. In that state the Ni1–Ni2 pairs at 2.35 Å that are parallel in this order have a mean cosine of +0.97, and the Ni1–Ni2 pairs at 8.41 Å that are parallel in this order have a mean cosine of +0.75.", "In a classical Monte Carlo (UppASD) the cooled state orders at 62 K, against 146 K in mean field. Since that state isn't the collinear order that was calculated, only the mean-field figure, which is nearly the same for both, is given as a value. Moments this small change their size as they turn, which the model leaves out, so the temperatures may be wrong by a factor of two or more.", "The response is on a k-mesh of 1,372 points, with a smearing of 0.1 eV.", "A metal's distant couplings converge slowly. In our test on 142 metals of up to 16 atoms, by the force theorem, a k-mesh 1.5 times as fine, with the couplings faded out by 36 Å, changed the mean-field temperature by a median 1%. It changed those stiffnesses and magnon speeds that we would give as values by a median 3%, and one in ten by over 14%, and it reversed the order's stability against small turns in 9 of the metals.", "The remaining notes are on the crystal's structure and ground state.", "The magnetic order is undecided, since the lowest states are too close to rank with confidence. DFT often gives a metal weak moments that the real one lacks, so this one's may not be real."]}, "run_times": {"this_property": ["r²SCAN single point (4 atoms, 196 k-points, spin-polarised, light settings): 5 s on 4 vCPUs (AMD EPYC).", "r²SCAN single point with exchange couplings (4 atoms, 1,372 k-points, spin-polarised): 9.7 min on 4 vCPUs (Intel Xeon).", "UppASD, classical Heisenberg Monte Carlo temperature scan with the model's ground state (3 spins and 3,594 couplings per cell, supercells of some thousands of spins): 14 min on 4 vCPUs (AMD EPYC).", "Together these used 94 vCPU-minutes."]}}